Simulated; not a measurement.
{"formula": "RbHSeO4", "space_group": "P1", "property": "Bader charges", "method": {"name": "r²SCAN, with Bader's analysis of the density", "program": "our DFT code", "known_error": "In our tests on over 100 crystals, our DFT code's and VASP's mean charges of an element differed by 0.01 e in the median, and by about 0.3 e at most, in perchlorates, where our DFT code's match a calculation with all the electrons."}, "notes": ["Sites are numbered by element in the order of the structure's list, and are given only where an element's atoms differ by 0.05 e or more.", "A Bader charge is not an oxidation state: in a salt it's usually smaller, and in an alloy it also counts how the atoms share the space.", "Our own script averages the atoms' charges, and gives any maximum of the density on a bond between two like atoms of a non-metal or metalloid to those atoms.", "The remaining notes are on the crystal's structure and ground state.", "The gap in r²SCAN is typically 20 to 30% too narrow, by our tests."], "values": {"mean_charges_e": {"Rb": 0.91, "H": 0.66, "Se": 2.93, "O": -1.13}, "charges_of_unlike_sites_e": {"O1": -1.12, "O2": -1.13, "O3": -1.13, "O4": -1.12, "O5": -1.16, "O6": -1.1, "O7": -1.15, "O8": -1.11, "O9": -1.11, "O10": -1.15, "O11": -1.1, "O12": -1.12}, "mean_basin_volumes_Å3": {"Rb": 26.7, "H": 1.3, "Se": 8.8, "O": 18.2}}, "structure": {"cell": {"a": 4.617, "b": 7.559, "c": 10.604, "alpha": 69.17, "beta": 78, "gamma": 89.4}, "sites": [["Rb", "1a", 0, 0, 0], ["Rb", "1a", 0.1477, 0.3322, 0.3402], ["Rb", "1a", 0.5763, 0.761, 0.6707], ["H", "1a", 0.1231, 0.3748, 0.6787], ["H", "1a", 0.4371, 0.3845, 0.9862], ["H", "1a", 0.7098, 0.7003, 0.356], ["Se", "1a", 0.2726, 0.8432, 0.3348], ["Se", "1a", 0.5848, 0.2514, 0.6674], ["Se", "1a", 0.8719, 0.507, 0.0056], ["O", "1a", 0.038, 0.6936, 0.8786], ["O", "1a", 0.0446, 0.7368, 0.2797], ["O", "1a", 0.1022, 0.3446, 0.0611], ["O", "1a", 0.1042, 0.9061, 0.461], ["O", "1a", 0.288, 0.3599, 0.7325], ["O", "1a", 0.4807, 0.0121, 0.2083], ["O", "1a", 0.4957, 0.6669, 0.4095], ["O", "1a", 0.5061, 0.1931, 0.5445], ["O", "1a", 0.6279, 0.069, 0.7991], ["O", "1a", 0.6509, 0.4052, 0.9317], ["O", "1a", 0.6622, 0.5526, 0.1316], ["O", "1a", 0.8641, 0.4133, 0.6079]], "relaxed_in": "r²SCAN", "starting_structure": "a measured one from the Crystallography Open Database"}, "ground_state": {"method": "r²SCAN", "program": "our DFT code", "energy_above_hull_meV_per_atom": 0, "magnetic_order": "none"}, "notes_on_the_results": {"notes": ["The basins leave out 2% of the cell, where the density is under 0.001 electrons per bohr³."]}, "run_times": {"this_property": ["Our DFT code, r²SCAN single point with Bader charges (21 atoms, 135 k-points): 26 s on 16 vCPUs (AMD EPYC)."]}}